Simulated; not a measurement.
{"formula": "KMo2O2Cl6", "space_group": "C2/m", "property": "magnetic ordering temperature, exchange couplings and magnons", "method": {"name": "r²SCAN linear response, with a classical Monte Carlo", "program": "The DFT code and UppASD 6.0.2"}, "notes": ["These values belong to the calculated collinear order, which may well not be the real one, and another order would have others.", "The spins are turned slightly, with all the electrons free to relax, and the energy is mapped on E = −Σ J e·e over pairs of unit vectors, so a positive J favours parallel spins.", "The response leaves out the U with which the crystal was relaxed.", "The Curie–Weiss temperature is much rougher than an ordering temperature, and can have the wrong sign where couplings compete.", "A coupling's neighbours are the number of such pairs that an atom of its first site has, on average.", "The remaining notes are on the crystal's structure and ground state.", "r²SCAN+U+rVV10 can choose the wrong magnetic order, or give one to a crystal that really has none."], "caution": "Some of these results are doubtful; see the notes after them.", "values": {"neel_temperature_K": 137, "mean_field_temperature_K": 432, "curie_weiss_temperature_K": 416, "model_keeps_the_order": true, "magnon_bandwidth_meV": 265, "fastest_magnon_speed_km_per_s": 11, "slowest_magnon_speed_km_per_s": 1.8, "mean_spins_with_what_they_induce_μB": {"Mo": 1.49}, "chief_couplings": [{"pair": "Mo–Mo", "distance_Å": 3.69, "neighbours": 1, "spins": "parallel", "J_meV": 9.1}, {"pair": "Mo–Mo", "distance_Å": 3.77, "neighbours": 2, "spins": "parallel", "J_meV": 45.5}, {"pair": "Mo–Mo", "distance_Å": 7.2, "neighbours": 1, "spins": "opposed", "J_meV": -2.3}, {"pair": "Mo–Mo", "distance_Å": 7.53, "neighbours": 2, "spins": "parallel", "J_meV": 6.5}, {"pair": "Mo–Mo", "distance_Å": 8.39, "neighbours": 2, "spins": "parallel", "J_meV": -1.2}, {"pair": "Mo–Mo", "distance_Å": 8.39, "neighbours": 2, "spins": "parallel", "J_meV": 0.1}]}, "structure": {"cell": {"a": 12.244, "b": 3.767, "c": 10.892, "beta": 107.68}, "sites": [["K", "2a", 0, 0, 0], ["Mo", "4i", 0.4966, 0, 0.3293], ["O", "4i", 0.0037, 0, 0.6666], ["Cl", "4i", 0.357, 0, 0.4546], ["Cl", "4i", 0.3515, 0, 0.1272], ["Cl", "4i", 0.3592, 0, 0.7741]], "relaxed_in": "r²SCAN+U+rVV10 (U = 2.7 eV on Mo)", "starting_structure": "a calculated one from the Open Quantum Materials Database"}, "ground_state": {"method": "r²SCAN+U+rVV10", "program": "dft", "energy_above_hull_meV_per_atom": 23, "magnetic_order": "antiferromagnetic", "kind_of_order_is_decided_in_this_method": false}, "notes_on_the_results": {"notes": ["An oxide or a halide without a gap is often a false metal, whose couplings can be far from the real crystal's.", "In this calculation it is a metal.", "All of one atom's couplings add up to: Mo +112 meV. In such a sum each counts as positive where it favours this order. The model fades them out between 12 and 24 Å, and each sum is of the faded ones, though the chief couplings are given whole. In the model, parallel spins lie 2.0 meV per spin above this order, with the structure held.", "In the model this order is stable against every small turn, so no spiral, canting or other order lies lower.", "In one direction its order has next to no stiffness, since its layers or chains are hardly coupled or since couplings cancel, and a lone layer or chain of such spins never quite orders. So the Monte Carlo's figure is only an estimate: the temperature at which the order spreads across the finite sample that was simulated, or across one of its layers. Whether and where the real crystal orders would depend on its anisotropy and on quantum fluctuations, which are left out.", "The magnons are from linear spin-wave theory without anisotropy. The higher magnons would be broadened by the electrons' spin flips.", "The response is on a k-mesh of 225 points, with a smearing of 0.1 eV.", "A metal's distant couplings converge slowly. In our test on 142 metals of up to 16 atoms, by the force theorem, a k-mesh 1.5 times as fine, with the couplings faded out by 36 Å, changed the mean-field temperature by a median 1%. It changed those stiffnesses and magnon speeds that we would give as values by a median 3%, and one in ten by over 14%, and it reversed the order's stability against small turns in 9 of the metals.", "The remaining notes are on the crystal's structure and ground state.", "The magnetic order is undecided, since the lowest states are too close to rank with confidence.", "The ground state's Fermi level lies about 0.6 eV above a gap of about 0.4 eV, with 2 electrons between them for every 22 atoms.", "A U works against bonds between atoms of Mo or W, and favours moments in their place. In this crystal, atoms of Mo or W have moments, and their polyhedra share edges or faces. Not all such neighbours really bond. But if these do, their moments, their couplings and the gap may be false, and a form with shorter bonds may be more stable. An oxide may also seem much more stable than it is: of 36 with such moments, the U lowered the energy above the hull in 28, and by over 100 meV per atom in 11.", "The crystal comes out as a metal with its U, which suits insulators: a U favours moments, and an order of charges or orbitals that would open a gap can be missed."]}, "run_times": {"this_property": ["r²SCAN single point (22 atoms, 40 k-points, spin-polarised, light settings): 26 s on 16 vCPUs (Intel Xeon).", "r²SCAN single point with exchange couplings (22 atoms, 225 k-points, spin-polarised): 15 min on 16 vCPUs (Intel Xeon).", "UppASD, classical Heisenberg Monte Carlo temperature scan with the model's ground state and spin waves (4 spins and 946 couplings per cell, supercells of some thousands of spins): 2.1 min on 2 vCPUs (AMD EPYC).", "Together these used 4.1 vCPU-hours."]}}